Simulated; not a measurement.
{"formula": "CuFe5(PO4)6", "space_group": "R3", "property": "band gap", "method": {"name": "HSE06, without phonons or spin–orbit coupling", "program": "dft", "known_error": "In our tests on 44 magnetic insulators of 3d metals, HSE06 missed the measured gap, mostly an edge of absorption, by 0.7 eV on average, and was usually too wide."}, "notes": ["The least direct gap is taken within one spin.", "Coordinates of k are in the reciprocal axes of the conventional cell.", "The remaining notes are on the crystal's structure and ground state.", "r²SCAN binds monovalent Cu in oxides too weakly against divalent Cu and the metal, by about 0.1 eV for each Cu atom in our test against measurement. So it makes Cu₂O unstable against CuO and Cu, though the real one is stable.", "r²SCAN+U can choose the wrong magnetic order, or give one to a crystal that really has none."], "structure": {"cell": {"a": 8.55, "c": 20.086}, "sites": [["Cu", "3a", 0, 0, 0.0022], ["Fe", "3a", 0, 0, 0.1465], ["Fe", "3a", 0, 0, 0.2923], ["Fe", "3a", 0, 0, 0.4999], ["Fe", "3a", 0, 0, 0.6463], ["Fe", "3a", 0, 0, 0.7932], ["P", "9b", -0.0008, 0.7006, 0.3956], ["P", "9b", 0.038, 0.3702, 0.5645], ["O", "9b", 0.0056, 0.1748, 0.5747], ["O", "9b", 0.0046, 0.2038, 0.9614], ["O", "9b", 0.0119, 0.8355, 0.0742], ["O", "9b", 0.0092, 0.8051, 0.4578], ["O", "9b", 0.1389, 0.6776, 0.0002], ["O", "9b", 0.1453, 0.4613, 0.5027], ["O", "9b", 0.1651, 0.6745, 0.385], ["O", "9b", 0.1683, 0.4855, 0.885]], "relaxed_in": "r²SCAN+U (U = 2.5 eV on Fe)", "starting_structure": "a calculated one from the Alexandria database"}, "values": {"band_gap_eV": 2.12, "gap_type": "indirect, but nearly direct", "valence_top_at": "zone-boundary point k = (0.5, 0, 0.5)", "conduction_bottom_at": "zone-boundary point k = (0, 0.5, 1)", "least_direct_gap_eV": 2.14, "least_direct_gap_at": "zone-boundary point k = (0.5, 0, 0.5)", "sizes_of_the_largest_moments_within_atomic_spheres_μB": {"Fe": 4.16, "Cu": 1.17}}, "ground_state": {"method": "r²SCAN+U", "program": "dft", "energy_above_hull_meV_per_atom": 58, "band_gap_eV": 1.07, "magnetic_order": "ferrimagnetic"}, "notes_on_the_results": {"notes": ["Both edges belong to the majority spin."]}, "run_times": {"this_property": ["HSE06 single point with band energies (36 atoms, 16 k-points, bands at 4 k-points, spin-polarised): 2.2 min on 16 vCPUs (AMD EPYC)."]}}